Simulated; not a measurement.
{"material": "amorphous Nb₀.₉Hf₀.₁O₂.₁N₀.₂₃ on Si", "family": "amorphous insulators on silicon, germanium and other cubic channels", "design": {"channel": "Si", "host": "Nb", "guest": "Hf", "share": 0.1, "nitrogen": 0.1}, "what": "one cell of amorphous Nb₀.₉Hf₀.₁O₂.₁N₀.₂₃", "formula": "Hf3Nb27N7O63", "method": "Quenched from the melt with the learned potential PET-MAD, which also gave the vibrations, and relaxed with its cell in r²SCAN (our DFT code). The gap with vibrations is from one snapshot, so its difference from the gap at rest is noisy. A gap is at Γ. It passes over one filled level for every 20 anions, and up to as many empty ones that are spread over fewer than ten atoms. The number of empty levels that are passed over is 0 in r²SCAN, 0 in HSE06, and in dielectric-dependent PBE0 0 at rest and 1 in the snapshot. So those four gaps may not all end on the same level. With no empty level passed over in each, and the same filled ones, the gaps would be 2.96, 3.85, 4.26 and 3.73 eV. Our DFT code is version 0.2.0, and VASP is version 6.6.1, in our patched build r10. PET-MAD gives forces in two ways, as the gradient of its energy and by a quicker direct prediction, which needn't agree with it. This cell was quenched with the gradient, and the glasses in the method's own check against measurements with the direct forces. The optical permittivity is from r²SCAN in VASP.", "check_against_measurements": {"summary": "This method failed its check, against internal photoemission from one group on 12 channels and photoemission from seven groups on silicon. Between channels, a change in the insulator's conduction edge over the channel's valence edge was 0.68 eV off (root mean square), where 0.5 was allowed and predicting no change gives 0.70. A change of insulator was 0.69 eV off for electrons, against 0.64, and 0.87 for holes, against 0.92. Without silica, both were about twice as far off as predicting no change. Against internal photoemission, the conduction edges of insulators other than silica lay 0.5 eV too low on silicon, on average, and 0.5 eV too high on germanium. Barriers for holes were 0.7 eV too high on average, and Al₂O₃'s and HfO₂'s on silicon 0.9 to 2.3 eV too high. Nine of the alloy channels weren't compared, SiGe among them. The channel's gap, which the barrier for electrons subtracts, is unchecked, as are the density, the permittivity and the bonds.", "properties": {}}, "caveats": ["By our own rule, a cell is partly crystallised if its cations' strongest Bragg peak is over half a perfect crystal's. Glassy ones have 0.15 to 0.4 of it, and some lie between.", "The hybrid's gaps of these glasses can miss those of real films by about 2 eV either way. Silica's is 9.9 eV against a measured 8.9 (Afanas'ev and Stesmans, 2000)."], "quench_ps": 13.8, "partly_crystallised": false, "density_g_cm3": 4.673, "optical_permittivity_zz": 4.837, "gap_ev": {"r2scan": 2.958, "hse06": 3.853, "dielectric_dependent_pbe0": 4.261, "dielectric_dependent_pbe0_with_vibrations": 3.869}, "cations": {"Hf": {"anions_around": 5.667, "median_bond_angstrom": 2.088}, "Nb": {"anions_around": 5.556, "median_bond_angstrom": 1.976}}, "largest_force_left_ev_angstrom": 0.048, "structure_from_learned_potential": {"lattice_angstrom": [[11.514, 0.0, 0.0], [0.0, 11.514, 0.0], [0.0, 0.0, 11.514]], "sites_fractional": [["O", 0.9628, 0.4375, 0.2438], ["Nb", 0.2354, 0.1693, 0.3765], ["N", 0.3778, 0.7038, 0.5491], ["O", 0.4445, 0.9319, 0.6567], ["Nb", 0.7388, 0.1946, 0.4706], ["O", 0.8442, 0.0792, 0.4468], ["N", 0.5675, 0.005, 0.2169], ["Nb", 0.4527, 0.7281, 0.2046], ["O", 0.3032, 0.0721, 0.9581], ["O", 0.7362, 0.4663, 0.8355], ["Nb", 0.375, 0.0148, 0.7797], ["O", 0.1937, 0.9291, 0.1263], ["O", 0.1514, 0.5669, 0.5278], ["O", 0.3902, 0.8638, 0.8745], ["O", 0.2975, 0.1315, 0.7042], ["Nb", 0.5567, 0.9583, 0.3737], ["Nb", 0.8141, 0.3497, 0.2283], ["Nb", 0.531, 0.2491, 0.9051], ["O", 0.5131, 0.1871, 0.0578], ["Nb", 0.7043, 0.5946, 0.7431], ["O", 0.5889, 0.4627, 0.4649], ["O", 0.6911, 0.431, 0.1734], ["O", 0.6807, 0.2522, 0.8677], ["Hf", 0.2623, 0.6274, 0.4085], ["N", 0.831, 0.8288, 0.0335], ["O", 0.9204, 0.8862, 0.7942], ["O", 0.5957, 0.1365, 0.4005], ["O", 0.1686, 0.3239, 0.683], ["O", 0.1651, 0.0145, 0.3533], ["O", 0.9199, 0.2875, 0.6166], ["O", 0.0446, 0.0735, 0.7252], ["O", 0.6087, 0.7703, 0.1084], ["Nb", 0.5673, 0.1738, 0.2124], ["N", 0.6448, 0.6524, 0.5781], ["N", 0.7868, 0.3312, 0.387], ["N", 0.6777, 0.7227, 0.8608], ["O", 0.5257, 0.7947, 0.3315], ["O", 0.0478, 0.5078, 0.7633], ["O", 0.2033, 0.6993, 0.978], ["O", 0.3963, 0.9627, 0.4293], ["Nb", 0.8473, 0.8916, 0.4105], ["Nb", 0.2493, 0.8519, 0.9766], ["Hf", 0.7872, 0.3257, 0.7362], ["O", 0.0755, 0.7394, 0.6838], ["O", 0.4899, 0.5726, 0.1744], ["O", 0.9138, 0.2773, 0.0998], ["Nb", 0.5486, 0.7928, 0.9549], ["O", 0.4878, 0.3987, 0.9741], ["Nb", 0.114, 0.4097, 0.1961], ["Nb", 0.0446, 0.9087, 0.686], ["O", 0.9677, 0.9084, 0.5465], ["O", 0.2164, 0.9175, 0.6465], ["O", 0.0053, 0.8443, 0.3031], ["O", 0.31, 0.1305, 0.2283], ["O", 0.4385, 0.323, 0.7779], ["O", 0.0624, 0.0981, 0.0264], ["O", 0.699, 0.2204, 0.6259], ["Nb", 0.0575, 0.2127, 0.6431], ["Nb", 0.0266, 0.5962, 0.6286], ["O", 0.9138, 0.245, 0.8442], ["O", 0.0956, 0.4752, 0.0421], ["O", 0.9181, 0.5609, 0.5117], ["Hf", 0.332, 0.2982, 0.6409], ["O", 0.6849, 0.9216, 0.465], ["O", 0.61, 0.9414, 0.969], ["O", 0.2686, 0.5088, 0.8519], ["O", 0.7218, 0.1995, 0.1998], ["Nb", 0.4885, 0.573, 0.5569], ["O", 0.4023, 0.8197, 0.0799], ["O", 0.1959, 0.518, 0.276], ["O", 0.4984, 0.1007, 0.8247], ["O", 0.8562, 0.6553, 0.7228], ["O", 0.345, 0.2272, 0.4776], ["O", 0.1166, 0.1649, 0.5041], ["Nb", 0.2199, 0.1234, 0.0821], ["O", 0.458, 0.6407, 0.9381], ["O", 0.1977, 0.2815, 0.0904], ["Nb", 0.1571, 0.8707, 0.2895], ["O", 0.7543, 0.4617, 0.6231], ["Nb", 0.7514, 0.5694, 0.4822], ["O", 0.156, 0.9054, 0.8651], ["O", 0.51, 0.3249, 0.2747], ["O", 0.3764, 0.4543, 0.5838], ["O", 0.2873, 0.7365, 0.2566], ["O", 0.6989, 0.5795, 0.3262], ["Nb", 0.4256, 0.5035, 0.8649], ["Nb", 0.9199, 0.167, 0.9864], ["Nb", 0.3344, 0.8614, 0.549], ["Nb", 0.8546, 0.7629, 0.8822], ["O", 0.202, 0.7979, 0.4393], ["Nb", 0.7284, 0.9265, 0.099], ["O", 0.7906, 0.9231, 0.2568], ["O", 0.803, 0.0651, 0.0251], ["O", 0.521, 0.5489, 0.7311], ["O", 0.4276, 0.5697, 0.3789], ["O", 0.1491, 0.286, 0.3105], ["Nb", 0.5643, 0.4793, 0.2936], ["O", 0.819, 0.7423, 0.4379], ["Nb", 0.1036, 0.5725, 0.9146], ["N", 0.9691, 0.6567, 0.9308]]}, "structure_after_r2scan": {"lattice_angstrom": [[10.817, 0.113, -0.057], [0.113, 12.008, -0.338], [-0.057, -0.338, 11.364]], "sites_fractional": [["O", 0.9486, 0.4342, 0.2347], ["Nb", 0.2227, 0.1904, 0.3891], ["N", 0.3845, 0.7066, 0.5403], ["O", 0.4669, 0.9317, 0.6562], ["Nb", 0.7368, 0.2016, 0.4794], ["O", 0.8417, 0.0957, 0.4276], ["N", 0.5544, 0.0045, 0.1987], ["Nb", 0.4735, 0.7287, 0.1732], ["O", 0.298, 0.0408, 0.937], ["O", 0.6644, 0.4562, 0.838], ["Nb", 0.3769, 0.0203, 0.7725], ["O", 0.2081, 0.9474, 0.1239], ["O", 0.1459, 0.5883, 0.4991], ["O", 0.387, 0.8518, 0.8512], ["O", 0.3076, 0.1378, 0.698], ["Nb", 0.5834, 0.9467, 0.3547], ["Nb", 0.7989, 0.3393, 0.2206], ["Nb", 0.5237, 0.2472, 0.927], ["O", 0.4471, 0.177, 0.0589], ["Nb", 0.6998, 0.5816, 0.7378], ["O", 0.5652, 0.4378, 0.4747], ["O", 0.6784, 0.4264, 0.1697], ["O", 0.69, 0.2441, 0.9076], ["Hf", 0.2564, 0.6462, 0.3844], ["N", 0.8615, 0.8365, 0.0301], ["O", 0.9008, 0.8807, 0.7774], ["O", 0.589, 0.1305, 0.3919], ["O", 0.1471, 0.3166, 0.7179], ["O", 0.1855, 0.0306, 0.3635], ["O", 0.8823, 0.2514, 0.6095], ["O", 0.0478, 0.0747, 0.7473], ["O", 0.6266, 0.7824, 0.093], ["Nb", 0.5357, 0.1591, 0.2233], ["N", 0.6487, 0.6139, 0.5796], ["N", 0.7707, 0.3339, 0.3905], ["N", 0.6847, 0.7179, 0.8543], ["O", 0.5498, 0.7879, 0.3078], ["O", 0.0951, 0.5413, 0.746], ["O", 0.2108, 0.7091, 0.9806], ["O", 0.4221, 0.942, 0.4237], ["Nb", 0.8703, 0.8967, 0.4161], ["Nb", 0.2468, 0.8601, 0.9706], ["Hf", 0.7557, 0.3105, 0.7507], ["O", 0.0682, 0.757, 0.6504], ["O", 0.473, 0.5743, 0.1932], ["O", 0.9109, 0.2705, 0.0932], ["Nb", 0.5439, 0.8024, 0.9315], ["O", 0.4942, 0.3923, 0.0041], ["Nb", 0.1096, 0.4116, 0.182], ["Nb", 0.0462, 0.9143, 0.6954], ["O", 0.9796, 0.946, 0.5476], ["O", 0.2311, 0.9251, 0.66], ["O", 0.0129, 0.8764, 0.2865], ["O", 0.3244, 0.1414, 0.2409], ["O", 0.4501, 0.3189, 0.7938], ["O", 0.0814, 0.1123, 0.0211], ["O", 0.6582, 0.2209, 0.6336], ["Nb", 0.0367, 0.206, 0.6672], ["Nb", 0.0263, 0.6104, 0.6183], ["O", 0.9167, 0.2451, 0.8313], ["O", 0.0939, 0.4672, 0.0284], ["O", 0.9155, 0.5368, 0.503], ["Hf", 0.322, 0.3059, 0.6636], ["O", 0.7014, 0.9265, 0.4758], ["O", 0.6204, 0.9355, 0.9513], ["O", 0.3021, 0.5047, 0.8793], ["O", 0.6916, 0.2047, 0.1822], ["Nb", 0.4694, 0.5613, 0.5673], ["O", 0.4101, 0.8341, 0.0621], ["O", 0.1897, 0.5271, 0.2543], ["O", 0.5039, 0.1043, 0.8337], ["O", 0.8657, 0.6431, 0.719], ["O", 0.34, 0.2498, 0.4893], ["O", 0.1057, 0.1787, 0.5182], ["Nb", 0.2564, 0.1329, 0.0795], ["O", 0.4863, 0.6423, 0.9834], ["O", 0.2138, 0.2806, 0.0878], ["Nb", 0.1768, 0.8939, 0.2855], ["O", 0.7724, 0.4414, 0.6483], ["Nb", 0.7507, 0.5029, 0.4806], ["O", 0.1271, 0.8872, 0.8627], ["O", 0.4839, 0.3265, 0.2673], ["O", 0.356, 0.4585, 0.6176], ["O", 0.2998, 0.7533, 0.2413], ["O", 0.6903, 0.5569, 0.3412], ["Nb", 0.4671, 0.5069, 0.8971], ["Nb", 0.9263, 0.1618, 0.9755], ["Nb", 0.3503, 0.8598, 0.5477], ["Nb", 0.8587, 0.7617, 0.8756], ["O", 0.2065, 0.8155, 0.4331], ["Nb", 0.7395, 0.9232, 0.0935], ["O", 0.764, 0.9183, 0.263], ["O", 0.8195, 0.0579, 0.0239], ["O", 0.5045, 0.579, 0.7456], ["O", 0.4004, 0.5419, 0.395], ["O", 0.1404, 0.2957, 0.3068], ["Nb", 0.5384, 0.4676, 0.2999], ["O", 0.8771, 0.7581, 0.4444], ["Nb", 0.1209, 0.5767, 0.9172], ["N", 0.9721, 0.6484, 0.9265]]}, "run_times": ["r²SCAN and HSE06 on the channel's crystal in our DFT code (8 atoms): 26 s on 16 vCPUs (Intel Xeon).", "melt and quench of the insulator on the channel with PET-MAD, 10 runs (210 atoms): 904 to 1,670 s each on 16 vCPUs (AMD EPYC).", "r²SCAN relaxation of the stack in our DFT code, 10 runs (210 atoms): 156 to 419 s each on 16 vCPUs (AMD EPYC, Intel Xeon).", "melt, quench and vibrations of the glass with PET-MAD, on its energy's gradient, 6 runs (100 atoms): 3,061 to 3,128 s each on 4 vCPUs (AMD EPYC).", "r²SCAN relaxation of the glass in our DFT code, 5 runs (100 atoms): 207 to 1,436 s each on 16 vCPUs (AMD EPYC, Intel Xeon).", "levels of the glass in our DFT code, once with HSE06 and twice with dielectric-dependent PBE0, 5 runs (100 atoms): 250 to 544 s each on 16 vCPUs (AMD EPYC, Intel Xeon).", "r²SCAN relaxation of the glass in our DFT code, with no result: 332 s on 16 vCPUs (Intel Xeon)."]}